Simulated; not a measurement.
{"step": "Si–H + HCl → Si–Cl + H₂", "site": "a dangling bond on Si, backed by two C and one N", "place": "0.6 Å into the 4H-SiC from interface 1, 4H-SiC(11-20) under nitrided SiO₂", "stack": "nitrided SiO₂ on 4H-SiC(11-20)", "series": ["a molecule that takes the H off one passivated site (at H162, a dangling bond on Si, backed by two C and one N) in a stack of nitrided SiO₂ on 4H-SiC(11-20), by the molecule"], "model": "The clean cell has 251 atoms and is 10.7 × 10.1 Å in the plane. It repeats 15 Å of 4H-SiC and 12 Å of amorphous SiO₂, with no vacuum. In the plane the 4H-SiC has r²SCAN's lattice constant (a = 3.078 Å). The film is one small, fully bonded network of about 2.3 g/cm³, which stands in for the glass. Each face has seven Si–O and one C–Si bonds to the film, with six threefold N atoms in place of C. The cell is one of 48 networks that were annealed by switching bonds under a model of springs, with four H atoms on chosen sorts of site. The learned potential PET-MAD relaxed the lowest, and r²SCAN chose among eight for a low energy, a clean gap, a small field in the channel and a usual density. The cell was aged until 47 anneals and pushes with PET-MAD proposed nothing that r²SCAN put 0.01 eV lower. r²SCAN then relaxed its atoms and its period. A real interface has many local structures, and this is only one.", "method": "Plane-wave PAW DFT in our DFT code, with waves that fade out about a cutoff of 510 eV and end at 561, the one k-point (¼, ¼, ¼) and 0.01 eV of Gaussian smearing. A model of springs sketched routes for this step, with its possible partners and the sides from which they meet. PET-MAD and another learned potential followed those, and proposed 2 routes. The meta-GGA r²SCAN took a single point at each one's top, and relaxed the ends of each, with all atoms free in a fixed lattice. It ran a climbing-image nudged elastic band of five inner images on 1 of them. The screened hybrid HSE06 then relaxed that route's ends and band again. The values in the double range-separated hybrid HISS are single points on HSE06's structures. The values in r²SCAN+rVV10 and the GGA RPBE are single points on r²SCAN's structures. The periodic images of each stage's fitted dipole are removed by this study's own model of layered dielectrics. Every functional's start, top and end were solved with a search for lower electronic states. This is one step at one site of one model, and another mechanism can be lower. The energies have no vibrations, tunnelling or temperature.", "known_errors": "Against 10 measured activation energies of H₂'s reaction with dangling bonds and of the H's loss, with zero-point terms, HSE06 was 0.35 eV off on average (16% of their size). That missed our marks, but beat predicting no change between like cases. The others' mean misses were: HISS 0.36 eV (17%), r²SCAN 0.39 eV (18%). At the Si and Ge of a channel, its barriers counted from H₂ in the gas were on average 0.33 eV too low (21%), and its energies to free an H atom 0.48 eV too high (18%). Some of the measured barriers count from H₂ dissolved in the oxide, which could move that first error by 0.1 eV (6%) either way. Those are all in Si, SiGe, SiC or SiO₂, and no other material's, passivant's or step's energy was checked. In 162 cases drawn at random, a wider search from another seed found a top over 0.1 eV lower in r²SCAN for 11, by up to 1.05 eV (65% of its barrier). In 124 cases, VASP's r²SCAN barrier on the same structures differed by 0.01 eV on average (0.9%). A site alone was relaxed once from the clean stack's structure, with no search for lower forms. ", "conventions": "The reaction energy is the end's less the start's. Each is this route's own local minimum, with the reactants or the products side by side, and their lowest form can lie well under it. Atoms keep their numbers in the clean stack, but for added ones and the site's own H, which follow those, and z runs across the layers. Each near atom is given in one periodic image, so a bond may cross the cell's edge. An IAO charge is an atom's charge in our DFT code's intrinsic atomic orbitals.", "bonds_in_HSE06": {"broken": ["Si157–H252", "Cl253–H254"], "formed": ["Si157–Cl253", "H252–H254"]}, "barrier_eV": {"HSE06": 0.71, "HISS": 0.87, "RPBE": 0.54}, "reverse_barrier_eV": {"HSE06": 1.68, "HISS": 1.84, "RPBE": 1.6}, "reaction_energy_eV": {"HSE06": -0.98, "HISS": -0.97, "RPBE": -1.06}, "agreement_of_the_functionals": {"spread_of_the_barrier": "0.33 eV, or 46% of HSE06's barrier", "all_give_the_reaction_energy_one_sign": true}, "paths": {"HSE06": {"distance_along_it_angstrom": [0.0, 1.01, 1.9, 2.94, 4.1, 5.1, 6.27], "uncorrected_energy_eV": [0.0, 0.04, 0.15, 0.71, -0.49, -0.8, -0.98], "lengths_angstrom": {"Si157–H252": [1.45, 1.45, 1.48, 1.64, 2.42, 3.07, 3.86], "Si157–Cl253": [3.29, 3.28, 3.26, 2.63, 2.11, 2.06, 2.04], "H252–H254": [2.13, 1.82, 1.29, 0.95, 0.74, 0.73, 0.73], "Cl253–H254": [1.28, 1.28, 1.29, 1.55, 2.07, 2.22, 2.39]}}}, "rates": {"about": "Estimates as (kT/h) exp(−barrier/kT), with any zero-point term above, and with no entropy or tunnelling. They are for atoms that already lie as at that end, so the supply of a reactant isn't in them. A barrier under 0.15 eV has none, nor has a path with no top between its ends, or an end that is held or that lies over a dip. The isotope ratio is from the harmonic partition functions of the modes above. An error of 0.1 eV is a factor of 18 at 125 °C, and of 6 at 400 °C.", "forward at 125 °C": {"log10_per_second": {"HSE06": 5.0, "HISS": 3.0, "RPBE": 7.2}, "spread_in_decades": 4.2, "rate_over_that_with_D_for_every_moving_H": 2.7}, "forward at 400 °C": {"log10_per_second": {"HSE06": 8.5, "HISS": 7.3, "RPBE": 9.8}, "spread_in_decades": 2.5, "rate_over_that_with_D_for_every_moving_H": 2.0}, "reverse at 125 °C": {"log10_per_second": {"HSE06": -7.6, "HISS": -9.6, "RPBE": -6.6}, "spread_in_decades": 3.0, "rate_over_that_with_D_for_every_moving_H": 2.6}, "reverse at 400 °C": {"log10_per_second": {"HSE06": 1.0, "HISS": -0.2, "RPBE": 1.6}, "spread_in_decades": 1.8, "rate_over_that_with_D_for_every_moving_H": 2.2}}, "electrons_in_HSE06": {"gap of 4H-SiC, eV": 3.13, "start": {"iao_charges": {"H252": -0.12, "Cl253": -0.17, "H254": 0.22, "Si157": 1.03}, "localised orbitals over the valence edge of 4H-SiC": [{"eV": -2.07, "spin": "both", "filling": 1.0, "largest_shares": {"Cl253": 0.32}}]}, "top": {"iao_charges": {"H252": -0.1, "Cl253": -0.36, "H254": 0.18, "Si157": 1.19}}, "end": {"iao_charges": {"H252": -0.02, "Cl253": -0.26, "H254": 0.01, "Si157": 1.18}}}, "ends_in_HSE06": {"start": [{"atom": "H252", "bonds_angstrom": {"Si157": 1.451}}, {"atom": "Cl253", "bonds_angstrom": {"H254": 1.282}}, {"atom": "H254", "bonds_angstrom": {"Cl253": 1.282}}, {"atom": "Si157", "bonds_angstrom": {"H252": 1.451, "N148": 1.765, "C144": 1.874, "C158": 1.906}, "bond_angles_degrees": [100.5, 104.3, 111.4, 111.9, 113.5, 114.1]}], "end": [{"atom": "H252", "bonds_angstrom": {"H254": 0.733}}, {"atom": "Cl253", "bonds_angstrom": {"Si157": 2.044}}, {"atom": "H254", "bonds_angstrom": {"H252": 0.733}}, {"atom": "Si157", "bonds_angstrom": {"N148": 1.746, "C158": 1.884, "C144": 1.887, "Cl253": 2.044}, "bond_angles_degrees": [101.7, 103.0, 105.8, 111.0, 117.1, 118.5]}]}, "near_atoms_in_HSE06_angstrom": {"start": {"H254": [-0.08, 0.61, 1.43], "H252": [0.22, -0.25, -0.5], "Cl253": [0.93, -0.14, 1.68], "Si157": [1.01, 0.32, -1.58], "O228": [-1.8, -1.12, 1.83], "C158": [1.06, 2.22, -1.47], "O243": [-1.44, 2.46, -0.2], "O198": [-1.63, -2.41, -0.4], "C144": [0.06, -0.32, -3.06], "N148": [2.6, -0.44, -1.71], "O220": [-1.59, 1.48, 2.2], "Si188": [-1.66, -2.56, 1.18], "N156": [-2.72, -0.31, -1.77], "O194": [1.67, 2.71, 1.44], "Si183": [-2.24, 0.09, 2.76], "N160": [1.06, -2.94, -1.67], "Si169": [-2.22, 2.58, 1.19], "Si147": [2.64, -2.18, -1.43], "Si155": [-2.6, -2.07, -1.64], "Si143": [0.13, -2.22, -3.02], "O244": [2.54, 1.2, 3.55], "O231": [3.35, -1.03, 2.28], "O199": [0.27, -1.96, 4.01], "O251": [-3.8, 2.24, 1.06], "O235": [-3.83, 0.15, 2.56], "Si139": [1.9, 2.84, -3.06], "Si149": [-4.3, 0.42, -1.55], "Si129": [3.59, 0.27, -3.01], "Si125": [0.97, 0.3, -4.59], "O215": [-4.79, 0.07, -0.02], "Si170": [-4.64, 0.91, 1.38]}, "top, those over 0.1 Å from the start": {"H254": [0.0, 0.0, 0.0], "H252": [-0.47, 0.24, -0.79], "Cl253": [1.14, -0.31, 0.99], "O228": [-1.7, -1.1, 1.84], "O244": [2.38, 1.07, 3.39], "O231": [3.49, -1.1, 2.29]}, "end, those over 0.1 Å from the start": {"H254": [-1.72, 0.32, 0.44], "H252": [-2.38, 0.23, 0.13], "Cl253": [0.6, -0.24, 0.37], "Si157": [1.11, 0.36, -1.51], "O228": [-1.68, -1.2, 2.1], "O243": [-1.42, 2.58, -0.14], "O198": [-1.69, -2.29, -0.33], "C144": [0.08, -0.31, -2.94], "O220": [-1.56, 1.53, 2.31], "O244": [2.34, 1.11, 3.39], "O231": [3.18, -1.0, 2.15]}}, "run_times": ["r²SCAN relaxation in our DFT code (251 atoms): 35 s on 16 vCPUs (AMD EPYC).", "r²SCAN single point with a search for lower states in our DFT code, 4 runs (251 to 253 atoms): 76 to 330 s each on 16 vCPUs (AMD EPYC, Intel Xeon).", "sketches of the reaction's routes from a model of springs: 3 s on 2 vCPUs (AMD EPYC).", "searches for saddles and their ends with a learned potential, and not DFT (253 atoms): 61 s on one shared H100.", "r²SCAN single point in our DFT code, 2 runs (253 atoms): 56 to 67 s each on 16 vCPUs (AMD EPYC 9755, Intel Xeon).", "r²SCAN relaxation of a reaction's end in our DFT code, 3 runs (253 atoms): 44 to 116 s each on 16 vCPUs (AMD EPYC 9R45, Intel Xeon).", "search of the reaction's routes with the learned potential PET-MAD (253 atoms): 941 s on 16 vCPUs (Intel Xeon).", "r²SCAN relaxation of a reaction's end in our DFT code, 2 runs (251 to 253 atoms): 10 to 16 s each on one H100.", "r²SCAN elastic band in our DFT code (253 atoms): 48 s on one H100.", "r²SCAN single point with a search for lower states in our DFT code (251 atoms): 11 s on one H100.", "HSE06 relaxation in our DFT code (251 atoms): 246 s on 16 vCPUs (AMD EPYC).", "HSE06 single point with a search for lower states in our DFT code (251 atoms): 25 s on one H200.", "HSE06 relaxation of a reaction's end in our DFT code, 3 runs (251 to 253 atoms): 19 to 27 s each on one H100.", "HSE06 elastic band in our DFT code (253 atoms): 99 s on one H100.", "HSE06 single point with a search for lower states in our DFT code, 4 runs (251 to 253 atoms): 28 to 32 s each on one H100.", "HISS single point with a search for lower states in our DFT code, 4 runs (251 to 253 atoms): 45 to 68 s each on one H100.", "HISS single point with a search for lower states in our DFT code (251 atoms): 45 s on one H200.", "RPBE single point with a search for lower states in our DFT code, 4 runs (251 to 253 atoms): 54 to 93 s each on 16 vCPUs (AMD EPYC, AMD EPYC 9755).", "RPBE single point with a search for lower states in our DFT code (251 atoms): 10 s on one H100.", "r²SCAN+rVV10 single point with a search for lower states in our DFT code, 4 runs (251 to 253 atoms): 95 to 129 s each on 16 vCPUs (AMD EPYC, Intel Xeon).", "r²SCAN+rVV10 single point with a search for lower states in our DFT code (251 atoms): 10 s on one H100.", "r²SCAN displacements of hydrogen in our DFT code, 3 runs (253 atoms): 375 to 647 s each on 16 vCPUs (Intel Xeon)."]}